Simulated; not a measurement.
{"film": "amorphous In–Ga–Zn oxide (In:Ga:Zn = 10:1:1)", "defect": "an oxygen vacancy", "method": "Plane-wave PAW DFT in VASP 6.6.1, with the potentials In_d, Ga_d_GW, Zn, O and H, at 450 eV, in a periodic amorphous cell of about 72 metal atoms, made self-consistent at the one k-point (¼, ¼, ¼). Each run begins with a rough one in PBEsol, which in a charged cell gives a BRMIX warning, as it starts from neutral atoms. Every run is a single point at a structure that r²SCAN relaxed in our DFT code, in a cell that a learned potential had quenched. A defect's structure is a minimum from a search about one site. It needn't be the lowest there, nor its charge the stable one. The cell has one defect for about 100 O, and a uniform background cancels any charge. Its O are matched to the perfect film's by the least movement, which also names any vacant site, and a distance from the defect is from the nearest of that site and its H. The O K edge is the absorption of X-rays by one O's 1s electron, in the dipole approximation, as the mean of three polarisations. The cell is made self-consistent, without spin, with a whole 1s electron or half of one taken from that O and from the cell, in the meta-GGA r²SCAN or LAK. With that density held, the empty levels are found at four special k-points. A line's energy is its level, plus the cost in total energy of the whole hole in the same functional, plus one constant for each method, which puts crystalline ZnO's highest peak at 537.6 eV, the median of seven published spectra, which span 1.1 eV. Lines are Gaussians, 1 eV wide at half height, and there are no vibrations or excitations of a second electron. Everything is for 528 to 548 eV. The edge is where the cross-section first reaches 0.25 Mb, the mean energy is weighted by it, and a peak is a maximum that stands out by 3% of the highest. An initial-state shift is the depth of r²SCAN's 1s level with no hole, less the mean in the perfect cell. For that, the levels of the half of the atoms that lie furthest from the defect are aligned with the perfect cell's. The O is the hydroxyl's, or at a vacancy the one within 4 Å whose level the vacancy changes most, up or down. It's compared with the O at the same site of the perfect film. A film's spectrum would be the mean over all its O. The initial-state shifts aren't corrected for the charged defect's periodic images or background. In, Ga and Zn count as bonded to O within 2.65, 2.35 and 2.5 Å, and to H within 2.45, 2.2 and 2.25, and H to O within 1.3.", "film's_making": "The film is modelled by 7 cubic, periodic and stoichiometric cells of 177 atoms, with no surface and no hydrogen of their own. A learned potential cooled each from a melt, at 30 K/ps from 1,900 to 700 K, at no pressure. Most compositions were cooled more slowly, but those like this one then tend to crystallise. 1 more of this film's cells was dropped for beginning to crystallise. r²SCAN relaxed the cells to zero pressure, though a cube keeps a shear stress of about 1 GPa, and aged them: it put a vacancy (neutral, and +2) or a proton at each O, or a hydride beside each metal atom, relaxed, undid that and relaxed again, and kept any form that was over 0.04 eV lower with no O–O or metal–metal bond. A wider search can still find lower ones. A sputtered or ALD film isn't made so, and its structure may differ.", "known_errors": "At three sites in r²SCAN with a whole hole, a 3×3×3 mesh in place of the four k-points changed the cross-section by 1% on average, and moved the edge and peaks by at most 0.1 eV, though a faint peak can come or go. No larger cell was tried, and no second code has repeated a spectrum.", "lab_check": "Six measured peaks of crystalline β-Ga₂O₃, In₂O₃ and Mg(OH)₂ were compared with our nearest ones. On the scale that we had fixed beforehand, from the highest peaks of ZnO and MgO, r²SCAN's with a whole hole were 1.0 eV off on average, or 30% of the peaks' spacing, which misses our bar of 15%. That matched different peaks of MgO, so after seeing the spectra we set the scale here on ZnO alone. On it the miss is 0.5 eV (15%) with a whole hole in either functional, which is no fresh test. Half a hole does as well on the oxides, but gives no separate first peak in the hydroxide. The heights weren't checked, and we found no measured spectrum of a film like these or of a defect.", "series": "O K edges: oxygen vacancies in amorphous In–Ga–Zn oxide (In:Ga:Zn = 10:1:1)", "cell": {"name": "cell 6, site 133", "atoms_with_no_defect": "In60 Ga6 Zn6 O105", "side_Å": 13.31, "film's_density_g/cm³": 6.57}, "charge": "+2", "metals_about_the_vacant_site_in_the_perfect_film": "In4", "atoms_within_4_Å_of_the_defect_or_described_below,_by_their_numbers_in_this_cell,_xyz_in_Å": "the vacant site: 0.00 0.00 0.00; In 25: -1.16 -0.62 1.86; In 7: 1.66 1.84 -0.15; O 132: 0.86 -1.30 1.96; In 2: 1.83 -1.74 -0.19; O 112: 2.44 0.08 -1.01; O 98: 0.31 -2.23 -1.50; O 124: 0.57 1.90 -2.00; O 157: -0.61 1.26 2.54; O 134: -2.06 1.95 -1.00; O 114: -2.10 -2.07 0.75; In 53: -1.64 0.66 -2.49; O 74: 2.28 1.47 1.81; O 75: -2.57 -1.07 -1.73; O 73: 0.40 3.44 0.43; In 34: -1.54 -3.07 -1.08; O 159: -0.18 -0.13 -3.65; In 8: 1.40 0.51 3.41; In 32: -0.67 3.54 -1.38; In 54: 1.78 0.84 -3.47", "O": "atom 132", "is": "the most changed O within 4 Å", "neighbours_(and_how_many_O_each_metal_has)": "In at 2.13 Å (4 O), In at 2.21 Å (5 O), In at 2.38 Å (6 O), In at 2.40 Å (5 O)", "from_the_defect_Å": 2.5, "in_the_perfect_film": "In at 2.09 Å (5 O), In at 2.13 Å (5 O), In at 2.22 Å (6 O), In at 2.60 Å (6 O)", "moved_from_there_Å": 0.32, "initial-state_shift_in_r²SCAN_eV": 0.71, "of_which_the_change_from_the_perfect_film_eV": 0.68, "absorption_in_the_perfect_film": {"cross-section_in_Mb_at_every_0.5_eV_from_528_eV": {"r²SCAN, whole hole": "0.00 0.00 0.00 0.00 0.02 0.07 0.19 0.43 0.71 0.77 0.68 0.60 0.62 0.83 0.97 0.82 0.60 0.49 0.54 0.71 0.92 0.96 0.75 0.54 0.44 0.39 0.35 0.35 0.35 0.33 0.30 0.28 0.27 0.26 0.28 0.30 0.30 0.30 0.31 0.32 0.35", "r²SCAN, half a hole": "0.00 0.00 0.00 0.01 0.05 0.12 0.28 0.53 0.78 0.82 0.68 0.61 0.68 0.86 1.02 0.92 0.68 0.60 0.71 0.95 1.19 1.17 0.91 0.70 0.60 0.52 0.48 0.46 0.45 0.41 0.37 0.33 0.31 0.32 0.33 0.32 0.32 0.32 0.33 0.36 0.38", "LAK, whole hole": "0.00 0.00 0.00 0.01 0.03 0.09 0.23 0.49 0.72 0.69 0.60 0.56 0.65 0.89 0.98 0.79 0.57 0.47 0.52 0.68 0.88 0.91 0.73 0.53 0.43 0.38 0.35 0.34 0.34 0.33 0.29 0.27 0.26 0.26 0.28 0.29 0.29 0.30 0.31 0.33 0.35"}, "peaks_in_eV_(and_Mb)": {"r²SCAN, whole hole": "532.3 (0.78), 535.0 (0.97), 538.3 (0.98)", "r²SCAN, half a hole": "532.3 (0.83), 535.1 (1.02), 538.2 (1.22)", "LAK, whole hole": "532.2 (0.74), 534.9 (0.99), 538.3 (0.93)"}, "edge_eV": {"r²SCAN, whole hole": 531.15, "r²SCAN, half a hole": 530.93, "LAK, whole hole": 531.05}, "mean_energy_eV": {"r²SCAN, whole hole": 537.98, "r²SCAN, half a hole": 538.06, "LAK, whole hole": 537.96}}, "absorption_with_the_defect": {"cross-section_in_Mb_at_every_0.5_eV_from_528_eV": {"r²SCAN, whole hole": "0.00 0.00 0.00 0.00 0.02 0.07 0.22 0.61 1.01 0.99 0.80 0.73 0.66 0.72 0.87 0.79 0.66 0.56 0.49 0.55 0.69 0.76 0.65 0.46 0.34 0.32 0.34 0.33 0.33 0.30 0.26 0.23 0.23 0.25 0.27 0.28 0.30 0.35 0.37 0.37 0.37", "r²SCAN, half a hole": "0.00 0.00 0.00 0.01 0.04 0.13 0.34 0.72 1.02 1.03 0.93 0.84 0.77 0.80 0.95 1.00 0.89 0.70 0.68 0.78 0.90 0.92 0.76 0.56 0.47 0.45 0.43 0.42 0.40 0.35 0.30 0.28 0.29 0.29 0.30 0.31 0.34 0.37 0.37 0.37 0.39", "LAK, whole hole": "0.00 0.00 0.00 0.00 0.03 0.09 0.29 0.71 0.99 0.88 0.73 0.70 0.69 0.80 0.88 0.75 0.62 0.52 0.46 0.52 0.66 0.71 0.61 0.44 0.33 0.31 0.33 0.33 0.33 0.31 0.26 0.23 0.23 0.25 0.26 0.27 0.30 0.35 0.39 0.38 0.37"}, "peaks_in_eV_(and_Mb)": {"r²SCAN, whole hole": "532.2 (1.06), 535.1 (0.87), 538.4 (0.76)", "r²SCAN, half a hole": "532.2 (1.05), 535.4 (1.00), 538.3 (0.93)", "LAK, whole hole": "532.0 (0.99), 534.9 (0.89), 538.4 (0.71)"}, "edge_eV": {"r²SCAN, whole hole": 531.05, "r²SCAN, half a hole": 530.82, "LAK, whole hole": 530.94}, "mean_energy_eV": {"r²SCAN, whole hole": 537.67, "r²SCAN, half a hole": 537.62, "LAK, whole hole": 537.64}}, "change_from_the_perfect_film_eV": {"edge": {"r²SCAN, whole hole": -0.09, "r²SCAN, half a hole": -0.11, "LAK, whole hole": -0.11}, "mean energy": {"r²SCAN, whole hole": -0.31, "r²SCAN, half a hole": -0.44, "LAK, whole hole": -0.31}}, "run_times": ["r²SCAN ground state, with core levels and field gradients, in VASP, 2 runs (176 to 177 atoms): 459 to 793 s each on 16 vCPUs (AMD EPYC).", "r²SCAN single point with a core hole, and its absorption at that density, in VASP, 2 runs (176 to 177 atoms): 2,085 to 2,118 s each on 16 vCPUs (AMD EPYC, Intel Xeon).", "r²SCAN single point with half a core hole, and its absorption at that density, in VASP, 2 runs (176 to 177 atoms): 1,844 to 2,608 s each on 16 vCPUs (AMD EPYC, Intel Xeon).", "LAK single point with a core hole, and its absorption at that density, in VASP, 2 runs (176 to 177 atoms): 2,239 to 2,708 s each on 16 vCPUs (AMD EPYC, Intel Xeon).", "LAK ground state, with core levels and field gradients, in VASP, 2 runs (176 to 177 atoms): 716 to 914 s each on 16 vCPUs (AMD EPYC, Intel Xeon)."]}